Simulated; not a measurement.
{"step": "Si–H–Si → Si–Si + H on a nearby anion, in a cell of charge +1", "site": "one of the stack's own Si–Si bonds", "place": "1.9 Å into the Si from interface 1, Si(001) under SiO₂", "stack": "SiO₂ on Si(001) (model 2)", "series": ["the reactions of one bond (at Si5–Si120, one of the stack's own Si–Si bonds) in a stack of SiO₂ on Si(001) (model 2), by the reagent"], "model": "The clean cell has 257 atoms and is 12.2 × 12.2 Å in the plane. It repeats 18 Å of Si and 12 Å of amorphous SiO₂, with no vacuum. In the plane the Si has r²SCAN's lattice constant (a = 5.444 Å). The film is one small, fully bonded network of about 2.2 g/cm³, which stands in for the glass. The channel's atoms with one, two and three bonds to O number 5, 4 and 3 at interface 1, and 3, 4 and 5 at interface 2. The cell is one of 48 networks that were annealed by switching bonds under a model of springs, with six H atoms on chosen sorts of site. The learned potential PET-MAD relaxed the lowest, and r²SCAN chose among eight for a low energy, a clean gap, a small field in the channel and a usual density. The cell was aged until 47 anneals and pushes with PET-MAD proposed nothing that r²SCAN put 0.01 eV lower. r²SCAN then relaxed its atoms and its period. A real interface has many local structures, and this is only one.", "method": "Plane-wave PAW DFT in our DFT code, with waves that fade out about a cutoff of 510 eV and end at 561, the one k-point (¼, ¼, ¼) and 0.01 eV of Gaussian smearing. A model of springs sketched routes for this step, with its possible partners and the sides from which they meet. A learned potential followed those, and proposed 4 routes. The meta-GGA r²SCAN took a single point at each one's top, and relaxed the ends of the lowest 3, with all atoms free in a fixed lattice. It ran a climbing-image nudged elastic band of five inner images on 1 of them. The screened hybrid HSE06 then relaxed that route's ends and band again. The values in the double range-separated hybrid HISS are single points on HSE06's structures. A charge's periodic images are removed by this study's own solution of Komsa and Pasquarello's model for layered dielectrics. A band edge is the bulk's in the same functional, lined up by the potential in its layer. Every functional's start, top and end were solved with a search for lower electronic states. This is one step at one site of one model, and another mechanism can be lower. The energies have no vibrations, tunnelling or temperature.", "known_errors": "Against 10 measured activation energies of H₂'s reaction with dangling bonds and of the H's loss, with zero-point terms, HSE06 was 0.35 eV off on average (16% of their size). That missed our marks, but beat predicting no change between like cases. The others' mean misses were: HISS 0.36 eV (17%), r²SCAN 0.39 eV (18%). At the Si and Ge of a channel, its barriers counted from H₂ in the gas were on average 0.33 eV too low (21%), and its energies to free an H atom 0.48 eV too high (18%). Some of the measured barriers count from H₂ dissolved in the oxide, which could move that first error by 0.1 eV (6%) either way. Those are all in Si, SiGe, SiC or SiO₂, and no other material's, passivant's or step's energy was checked. In 162 cases drawn at random, a wider search from another seed found a top over 0.1 eV lower in r²SCAN for 11, by up to 1.05 eV (65% of its barrier). In 124 cases, VASP's r²SCAN barrier on the same structures differed by 0.01 eV on average (0.9%).", "notes": ["In r²SCAN another route's end, with the products placed otherwise, lies 0.27 eV under this one's, so the barrier from there is that much higher."], "conventions": "The reaction energy is the end's less the start's. Each is this route's own local minimum, with the reactants or the products side by side, and their lowest form can lie well under it. Atoms keep their numbers in the clean stack, but for added ones and the site's own H, which follow those, and z runs across the layers. Each near atom is given in one periodic image, so a bond may cross the cell's edge. An IAO charge is an atom's charge in our DFT code's intrinsic atomic orbitals. This thin cell's gap is wider than the bulk's, so it can hold a carrier on atoms that it would leave in a thick layer.", "bonds_in_HSE06": {"broken": ["Si5–H258", "Si120–H258"], "formed": ["Si5–Si120", "O215–H258"]}, "barrier_eV": {"HSE06": 1.46, "HISS": 1.67, "r²SCAN": 1.45}, "reverse_barrier_eV": {"HSE06": 0.68, "HISS": 0.83, "r²SCAN": 0.54}, "reaction_energy_eV": {"HSE06": 0.77, "HISS": 0.84, "r²SCAN": 0.91}, "agreement_of_the_functionals": {"spread_of_the_barrier": "0.22 eV, or 15% of HSE06's barrier", "all_give_the_reaction_energy_one_sign": true}, "paths": {"HSE06": {"distance_along_it_angstrom": [0.0, 0.82, 1.76, 2.48, 3.03, 3.74, 4.49], "uncorrected_energy_eV": [0.0, 0.2, 1.43, 0.91, 0.79, 0.75, 0.72], "lengths_angstrom": {"Si5–Si120": [3.2, 3.0, 2.65, 2.5, 2.46, 2.44, 2.44], "Si5–H258": [1.67, 1.77, 2.18, 2.66, 2.96, 3.3, 3.75], "Si120–H258": [1.63, 1.59, 1.89, 2.4, 2.7, 3.24, 3.9], "O215–H258": [2.96, 2.33, 1.29, 0.98, 0.98, 0.97, 0.97]}}, "r²SCAN": {"distance_along_it_angstrom": [0.0, 0.87, 1.77, 2.41, 3.03, 3.76, 4.42], "uncorrected_energy_eV": [0.0, 0.26, 1.43, 1.04, 0.91, 0.87, 0.85], "lengths_angstrom": {"Si5–Si120": [3.21, 2.97, 2.63, 2.5, 2.46, 2.45, 2.44], "Si5–H258": [1.67, 1.82, 2.23, 2.66, 2.98, 3.35, 3.73], "Si120–H258": [1.63, 1.57, 1.89, 2.38, 2.71, 3.31, 3.86], "O215–H258": [2.95, 2.26, 1.28, 0.99, 0.98, 0.97, 0.97]}}}, "hydrogen's_vibrations_in_r²SCAN": {"moving_atoms_with_all_others_held": ["H258"], "harmonic_modes_per_cm": {"start": [654, 789, 1743], "top": ["1202i", 873, 1312], "end": [363, 1086, 3530]}, "zero_point_energy_to_add_eV": {"barrier": {"H": -0.062, "D": -0.044}, "reverse_barrier": {"H": -0.173, "D": -0.122}, "reaction_energy": {"H": 0.111, "D": 0.079}}}, "rates": {"about": "Estimates as (kT/h) exp(−barrier/kT), with any zero-point term above, and with no entropy or tunnelling. They are for atoms that already lie as at that end, so the supply of a reactant isn't in them. A barrier under 0.15 eV has none, nor has a path with no top between its ends, or an end that is held or that lies over a dip. The isotope ratio is from the harmonic partition functions of the modes above. An error of 0.1 eV is a factor of 18 at 125 °C, and of 6 at 400 °C.", "forward at 125 °C": {"log10_per_second": {"HSE06": -4.8, "HISS": -7.4, "r²SCAN": -4.7}, "spread_in_decades": 2.7, "rate_over_that_with_D_for_every_moving_H": 1.9}, "forward at 400 °C": {"log10_per_second": {"HSE06": 2.7, "HISS": 1.1, "r²SCAN": 2.8}, "spread_in_decades": 1.7, "rate_over_that_with_D_for_every_moving_H": 1.6}, "reverse at 125 °C": {"log10_per_second": {"HSE06": 6.5, "HISS": 4.6, "r²SCAN": 8.3}, "spread_in_decades": 3.7, "rate_over_that_with_D_for_every_moving_H": 5.0}, "reverse at 400 °C": {"log10_per_second": {"HSE06": 9.4, "HISS": 8.2, "r²SCAN": 10.4}, "spread_in_decades": 2.2, "rate_over_that_with_D_for_every_moving_H": 2.7}}, "electrons_in_HSE06": {"gap of Si, eV": 1.13, "start": {"iao_charges": {"H258": -0.19, "Si5": 1.28, "Si120": 0.78, "O215": -0.91}, "localised orbitals over the valence edge of Si": [{"eV": 1.18, "spin": "both", "filling": 0.0, "largest_shares": {"Si120": 0.09, "H258": 0.08, "Si5": 0.08, "Si111": 0.05}}]}, "top": {"iao_charges": {"H258": 0.21, "Si5": 1.08, "Si120": 0.48, "O215": -0.79}, "localised orbitals over the valence edge of Si": [{"eV": 0.85, "spin": "both", "filling": 0.0, "largest_shares": {"Si5": 0.16, "Si120": 0.11, "Si111": 0.1, "H258": 0.09}}]}, "end": {"iao_charges": {"H258": 0.45, "Si5": 1.0, "Si120": 0.46, "O215": -0.75}}}, "ends_in_HSE06": {"start": [{"atom": "H258", "bonds_angstrom": {"Si120": 1.631, "Si5": 1.666}, "bond_angles_degrees": [152.7]}, {"atom": "Si5", "bonds_angstrom": {"O226": 1.584, "O238": 1.595, "H258": 1.666, "Si111": 2.338}, "bond_angles_degrees": [92.3, 103.9, 108.9, 114.4, 116.2, 118.5]}, {"atom": "Si120", "bonds_angstrom": {"H258": 1.631, "O256": 1.643, "Si109": 2.346, "Si107": 2.351}, "bond_angles_degrees": [96.2, 102.3, 109.1, 112.9, 114.5, 119.0]}, {"atom": "O215", "bonds_angstrom": {"Si153": 1.623, "Si133": 1.656}, "bond_angles_degrees": [128.9]}], "end": [{"atom": "H258", "bonds_angstrom": {"O215": 0.971}}, {"atom": "Si5", "bonds_angstrom": {"O238": 1.634, "O226": 1.64, "Si111": 2.408, "Si120": 2.439}, "bond_angles_degrees": [101.0, 104.3, 105.3, 112.7, 114.5, 117.3]}, {"atom": "Si120", "bonds_angstrom": {"O256": 1.702, "Si109": 2.355, "Si107": 2.368, "Si5": 2.439}, "bond_angles_degrees": [91.7, 106.2, 107.7, 110.9, 112.5, 127.1]}, {"atom": "O215", "bonds_angstrom": {"H258": 0.971, "Si153": 1.743, "Si133": 1.832}, "bond_angles_degrees": [112.9, 120.0, 126.2]}]}, "near_atoms_in_HSE06_angstrom": {"start": {"H258": [0.78, -0.15, -0.96], "O215": [-0.6, 0.4, 1.6], "Si120": [-0.36, -0.34, -2.11], "Si5": [2.37, -0.08, -0.44], "Si153": [0.78, 1.22, 1.85], "O226": [1.96, 0.69, 0.88], "O256": [-1.77, -0.78, -1.4], "Si133": [-2.16, 0.96, 1.62], "O238": [2.72, -1.59, -0.07], "O211": [0.45, 2.72, 1.42], "Si107": [-0.46, 1.81, -3.06], "O234": [-3.22, -0.28, 1.79], "O225": [1.45, 1.22, 3.29], "H134": [-2.29, 1.78, 2.84], "Si126": [-2.77, 2.53, -0.17], "Si109": [0.73, -2.05, -3.28], "Si115": [-3.3, -1.27, -1.99], "O183": [-0.44, -4.07, 0.93], "Si111": [3.94, 0.98, -1.81], "Si128": [3.29, -2.99, -0.78], "O247": [-1.27, -2.94, 3.27], "O207": [2.19, -1.05, 4.11], "Si9": [-4.11, -1.05, 2.93], "Si96": [-2.23, 1.17, -4.53], "Si98": [-1.06, -2.62, -4.65], "O246": [-3.2, -1.43, 4.21], "Si102": [4.43, -0.72, -3.37], "Si127": [5.92, 0.79, -0.43]}, "top, those over 0.1 Å from the start": {"H258": [0.0, 0.0, 0.0], "O215": [-0.44, 0.34, 1.17], "Si120": [-0.26, -0.3, -1.84], "Si5": [2.09, -0.11, -0.62], "Si153": [0.89, 1.25, 1.71], "O226": [2.04, 0.86, 0.67], "Si133": [-2.07, 0.93, 1.42], "O238": [2.57, -1.56, -0.1], "O234": [-3.11, -0.27, 1.76], "O225": [1.46, 1.07, 3.18], "H134": [-1.85, 1.66, 2.69], "Si109": [0.75, -1.99, -3.19], "Si111": [3.84, 0.93, -1.87]}, "end, those over 0.1 Å from the start": {"H258": [-0.7, -0.59, 1.96], "O215": [-0.68, 0.36, 1.76], "Si120": [-0.15, -0.32, -1.9], "Si5": [1.95, -0.14, -0.66], "O226": [1.78, 0.66, 0.76], "O256": [-1.67, -0.76, -1.27], "Si133": [-2.36, 1.08, 1.6], "O238": [2.56, -1.57, -0.15], "O211": [0.25, 2.68, 1.52], "Si126": [-2.82, 2.6, -0.22], "Si115": [-3.18, -1.23, -1.92], "Si111": [3.8, 0.92, -1.78]}}, "run_times": ["r²SCAN relaxation in our DFT code (257 atoms): 65 s on 16 vCPUs (AMD EPYC).", "r²SCAN single point with a search for lower states in our DFT code, 4 runs (257 to 258 atoms): 113 to 226 s each on 16 vCPUs (AMD EPYC, Intel Xeon).", "sketches of the reaction's routes from a model of springs: 4 s on 2 vCPUs (AMD EPYC).", "searches for saddles and their ends with a learned potential, and not DFT (258 atoms): 19 s on one shared H100.", "r²SCAN single point in our DFT code, 4 runs (258 atoms): 62 to 95 s each on 16 vCPUs (AMD EPYC 9755, Intel Xeon 6975P-C).", "r²SCAN relaxation of a reaction's end in our DFT code, 6 runs (258 atoms): 104 to 201 s each on 16 vCPUs (AMD EPYC, AMD EPYC 9755, Intel Xeon).", "r²SCAN elastic band in our DFT code (258 atoms): 562 s on 16 vCPUs (AMD EPYC).", "HSE06 relaxation in our DFT code (257 atoms): 22 s on one H200.", "HSE06 single point with a search for lower states in our DFT code (257 atoms): 37 s on one H200.", "HSE06 relaxation of a reaction's end in our DFT code, 2 runs (258 atoms): 258 to 419 s each on 16 vCPUs (Intel Xeon).", "HSE06 elastic band in our DFT code (258 atoms): 1,975 s on 32 vCPUs (Intel Xeon).", "HSE06 single point with a search for lower states in our DFT code, 3 runs (258 atoms): 590 to 1,634 s each on 32 vCPUs (AMD EPYC, Intel Xeon).", "HISS single point with a search for lower states in our DFT code, 3 runs (258 atoms): 567 to 1,144 s each on 32 vCPUs (AMD EPYC, Intel Xeon).", "HISS single point with a search for lower states in our DFT code (257 atoms): 46 s on one H200.", "r²SCAN displacements of hydrogen in our DFT code, 3 runs (258 atoms): 153 to 296 s each on 16 vCPUs (AMD EPYC, Intel Xeon)."]}